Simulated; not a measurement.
{"formula": "MnH2C6O4", "space_group": "P2_1/c", "property": "a calculation that gave no result", "of": {"calculation": "magnetocrystalline anisotropy", "settings": {"functional": "r2SCAN", "self-consistent": false}}, "method": {"name": "magnetocrystalline anisotropy, for the crystal as relaxed in r²SCAN+rVV10", "program": "dft"}, "notes": ["The remaining notes are on the crystal's structure and ground state.", "Without a U, the gap in r²SCAN+rVV10 of a compound with moments on an open d shell can be several times too narrow.", "r²SCAN+rVV10 can choose the wrong magnetic order, or give one to a crystal that really has none."], "caution": "The crystal's structure or ground state is in some doubt; see the notes after the results.", "structure": {"cell": {"a": 11.298, "b": 6.475, "c": 12.737, "beta": 124.5}, "sites": [["Mn", "2a", 0, 0, 0], ["Mn", "4e", 0.0961, 0.2155, 0.2731], ["H", "4e", 0.3837, 0.6587, 0.4285], ["H", "4e", 0.3734, 0.1624, 0.0281], ["H", "4e", 0.4388, 0.619, 0.0726], ["C", "4e", 0.1386, 0.6711, 0.2201], ["C", "4e", 0.1666, 0.6201, 0.9852], ["C", "4e", 0.2736, 0.658, 0.2259], ["C", "4e", 0.2877, 0.6448, 0.1232], ["C", "4e", 0.3044, 0.1479, 0.1968], ["C", "4e", 0.3967, 0.6571, 0.3506], ["C", "4e", 0.4262, 0.638, 0.1501], ["C", "4e", 0.4524, 0.1496, 0.226], ["C", "4e", 0.4678, 0.1563, 0.125], ["O", "4e", 0.048, 0.6854, 0.6608], ["O", "4e", 0.0491, 0.7201, 0.9374], ["O", "4e", 0.12, 0.547, 0.2864], ["O", "4e", 0.1905, 0.5021, 0.9216], ["O", "4e", 0.2039, 0.1162, 0.082], ["O", "4e", 0.2878, 0.1775, 0.2857]], "relaxed_in": "r²SCAN+rVV10", "starting_structure": "a measured one from the Crystallography Open Database"}, "ground_state": {"method": "r²SCAN+rVV10", "program": "dft", "energy_above_hull_meV_per_atom": 182, "magnetic_order": "ferrimagnetic", "kind_of_order_is_decided_in_this_method": false}, "notes_on_the_results": {"notes": ["The anisotropy is not settled, since the spins' response to spin–orbit coupling comes out unstable. An unstable response may be the method's fault, or the calculated collinear order may be no minimum.", "The remaining notes are on the crystal's structure and ground state.", "The magnetic order is undecided, since the lowest states are too close to rank with confidence.", "The gap depends on the order: in r²SCAN+rVV10 and on the same k-points, another state, with opposed spins and no net moment, has a gap that is 0.07 eV wider."]}, "run_times": {"this_calculation": ["r²SCAN single point with force-theorem magnetic anisotropy, stopped by an error, 3 runs (78 atoms, 12 k-points, spin-polarised): 3.0 to 5.9 min each on 16 vCPUs (AMD EPYC), summing to 12 min."]}}